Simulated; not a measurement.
{"step": "CH3C(C)(CH3)NH2* → CH3C(C)(CH2)NH2* + H*", "face": "Co(0001)", "about": "Part of a network of reactions for the thermal atomic layer deposition of Co on itself. The slab was cut from the crystal at rev-vdW-DF2's lattice (a = 2.478, c = 4.003 Å), and is 6.0 Å thick, with its lowest 50% of atoms held. It's a magnet in rev-vdW-DF2, with up to 1.7 μB on an atom, and the learned potentials that proposed its structures take no spin. In rev-vdW-DF2's tests of this slab with Cl, CO and an adatom, a finer k-mesh than the energies' moved an energy of adsorption by up to 0.02 eV (1.2%), a wider cell (where the site was the same) by 0.01 eV (0.7%), and more held layers by 0.02 eV (0.9%), where the percentages are of those energies' mean size. r²SCAN+rVV10 makes the clean slab a stronger magnet than rev-vdW-DF2 does (1.80 μB an atom against 1.67), and can stand apart on it: counted from CH₄ and H₂, it puts a C atom 0.67 eV higher, against at most 0.13 on the pure metals without spin.", "method": "Plane-wave PAW DFT in our DFT code. rev-vdW-DF2 made the structures and vibrations, from starts that learned potentials proposed, and r²SCAN+rVV10, optB88-vdW and RPBE are single points on those structures. optB88-vdW is close kin to rev-vdW-DF2, so their agreement shows little, and RPBE has no dispersion, so it binds large fragments too weakly. A star marks what is adsorbed. Each fragment is alone in its cell on a clean face, where a film that grows is crowded and rough. Energies are electronic, with no zero-point energy unless they say so. The slab is Co64, with its lowest 32 atoms held, in a cell of 0.85 nm² by 22.5 Å, with a dipole correction. Its k-mesh is 2×2 shifted for structures and 3×3 shifted for energies, which are extrapolated from a Gaussian smearing of 0.2 eV. Each energy had a search for lower electronic states. rev-vdW-DF2's also tested for a magnet, and the other methods have spin only where it found one. Wavenumbers are with the slab held still, so by the reduced mass the stretch of a bond to one of its atoms is too low, by up to about half where that atom is much the lighter. Reactants and products are each at their lowest found, and apart, from runs that aren't among those timed here. Atoms count as bonded within 1.22 times the sum of their covalent radii plus 0.1 Å, and hollows of different stacking aren't told apart.", "search": "The learned potential PET-MAD began 18 scans and 40 guesses with the bonds half made, and refined the lowest, which it also tried at 24 other places. Another learned potential climbed from 32 copies of the lowest tops. DFT tried 2 of the lowest paths, and a lower one may exist. Moves between sites and conformers are taken to be faster than the step. One calculator jumped between all these structures, which is the likely cause of any warning on its trajectory's energy.", "known_errors": ["Against 15 barriers of small molecules on Ru, Rh, Ir and NiAl, derived from measurements (three are those of functionals that match molecular beams, one of them RPBE), the mean absolute error was 0.41 eV (46% of the mean size) in rev-vdW-DF2, 0.50 (55%) in r²SCAN+rVV10, 0.35 (39%) in optB88-vdW and 0.16 (18%) in RPBE. On average rev-vdW-DF2 put the 7 from the gas 0.56 eV (77%) too low, the 5 splittings on the surface 0.29 eV (31%) too low and the 3 recombinations 0.28 eV (22%) too high. In rev-vdW-DF2, 29 differences between them of over 0.2 eV (0.87 on average) were 58% off, and 86% had the right sign. So rev-vdW-DF2 missed our pass mark (0.2 eV and 25%, with differences under 50% off and 85% right in sign). RPBE met it. Trends between faces are barely tested. No measured case had a halogen, a precursor or a large ligand, or was on Mo or a silicide.", "A random 162 steps were searched again on PET-MAD alone, about three times as hard and from another seed. In rev-vdW-DF2 its top was over 0.1 eV lower (about 14% of a typical barrier) in 24, and that much higher in 11. Only 10 of the lower ones were converged saddles that lead to the products, and those were at most 0.5 eV lower.", "As a test of the program alone, VASP made r²SCAN+rVV10 single points on the same structures for 1099 steps of smaller fragments without spin. Its barriers differed from our DFT code's by a mean 0.004 eV (0.6% of their mean size), and by at most 0.03."], "outcome": "The top is a saddle that was converged on DFT's forces, with a negative curvature along its mode. DFT relaxations from its two sides gave the structures before and after it. Those could stop at 0.05 eV/Å, so either may be a shelf and no true minimum.", "top_above_the_reactants_eV": {"rev-vdW-DF2": 1.18, "r²SCAN+rVV10": 1.27, "optB88-vdW": 1.29, "RPBE": 1.43, "range": "0.25 eV, 19% of their mean size (0.11 eV without RPBE)"}, "reaction_energy_eV": {"rev-vdW-DF2": 0.3, "r²SCAN+rVV10": 0.29, "optB88-vdW": 0.44, "RPBE": 0.67, "range": "0.38 eV, 89% of their mean size (0.15 eV without RPBE)", "signs": "agree"}, "rates": {"about": "By transition-state theory, at kT/h over the highest in free energy of the top and the two sides, with no tunnelling, diffusion or count of equivalent paths. Where two fragments meet, a constant is per site, and is to be multiplied by both coverages. The adsorbate's atoms vibrate harmonically on a rigid slab, with imaginary modes and those under 50 cm⁻¹ raised to that, which understates the entropy of what is loosely bound.", "°C": [200, 300, 400], "forward": {"rev-vdW-DF2_zero_point_change_to_the_top_eV": -0.17, "rev-vdW-DF2_prefactor_over_the_top_at_300_°C_per_s": "2.0e+12", "log10_rate_constant_per_s": {"rev-vdW-DF2": [1.5, 3.4, 4.8], "r²SCAN+rVV10": [0.5, 2.6, 4.1], "optB88-vdW": [0.4, 2.5, 4.0], "RPBE": [-1.1, 1.2, 2.9], "range": [2.6, 2.2, 1.9], "range_without_RPBE": [1.1, 0.9, 0.8]}}, "backward": {"rev-vdW-DF2_zero_point_change_to_the_top_eV": 0.0, "rev-vdW-DF2_prefactor_over_the_top_at_300_°C_per_s": "1.2e+13", "log10_rate_constant_per_s": {"rev-vdW-DF2": [3.6, 5.3, 6.5], "r²SCAN+rVV10": [2.6, 4.5, 5.8], "optB88-vdW": [4.0, 5.6, 6.8], "RPBE": [5.0, 6.4, 7.4], "range": [2.4, 1.9, 1.6], "range_without_RPBE": [1.4, 1.1, 1.0]}}}, "in_rev-vdW-DF2": {"apart": {"CH3C(C)(CH3)NH2*": "C to 3 Co; N to 1 Co", "CH3C(C)(CH2)NH2*": "C to 3 Co; C to 2 Co; N to 1 Co", "H*": "H to 3 Co"}, "along_the_path": {"before": {"eV_against_the_top_on_the_structures_mesh": -1.16, "parting_C3–H5_Å": 1.1, "bonded": "C to 3 Co; N to 1 Co"}, "top": {"eV_against_the_top_on_the_structures_mesh": 0.0, "parting_C3–H5_Å": 1.61, "bonded": "C to 3 Co; C to 1 Co; H to 3 Co; N to 1 Co"}, "after": {"eV_against_the_top_on_the_structures_mesh": -0.08, "parting_C3–H5_Å": 2.05, "bonded": "C to 3 Co; C to 1 Co; H to 3 Co; N to 1 Co"}}, "at_the_top": {"bonds_to_the_slab_Å": {"C1–Co(s)": [1.81, 1.86, 1.93], "C3–Co(s)": [2.17], "H5–Co(s)": [1.61, 1.83, 1.83], "N11–Co(s)": [2.15]}, "own_bonds_Å": {"C1–C2": 1.51, "C2–C3": 1.52, "C2–C7": 1.52, "C2–N11": 1.51}, "bader_charge_e": -0.66, "bader_charges_e": {"C1": -0.55, "C2": 0.33, "C3": -0.14, "C7": 0.01, "N11": -0.97}, "work_function_eV": {"clean": 5.21, "with_it": 3.87}, "d_band_centre_of_the_bonded_atoms_when_clean_eV": -1.39, "moment_of_the_cell_μB": {"clean": 106.89, "with_it": 104.04}, "largest_move_of_a_slab_atom_Å": 0.19, "wavenumbers_cm-1": "696i 117 125 140 229 239 273 340 396 436 493 533 547 606 661 765 805 901 927 965 996 1039 1048 1119 1191 1244 1346 1393 1423 1440 1463 1553 2928 2947 2995 3018 3050 3304 3383", "structure_Å": "C1 0.00 0.00 1.16; C2 0.47 0.67 2.44; C3 -0.31 1.97 2.31; H4 0.13 2.82 2.86; H5 -0.18 2.97 1.05; H6 -1.37 1.86 2.57; C7 0.27 -0.11 3.73; H8 -0.80 -0.36 3.85; H9 0.59 0.49 4.61; H10 0.84 -1.05 3.71; N11 1.93 1.03 2.22; H12 2.21 1.77 2.88; H13 2.51 0.20 2.42; Co(s) -0.22 1.63 0.16; Co(s) 1.14 -0.67 -0.08; Co(s) -1.40 -0.61 0.11; Co(s) -1.44 3.75 -0.03; Co(s) 1.09 3.75 -0.02; Co(s) 2.33 1.52 0.16"}}, "run_times": ["a search for a fragment's poses with the learned potential PET-MAD (77 atoms): 703 s on 16 vCPUs (AMD EPYC).", "a search for a step's saddles with the learned potential PET-MAD (77 atoms): 750 s on 16 vCPUs (AMD EPYC).", "rev-vdW-DF2 search for a saddle and its ends in our DFT code, with the learned potential PET-MAD choosing the steps (77 atoms): 868 s on 16 vCPUs (AMD EPYC).", "rev-vdW-DF2 relaxation of a slab in our DFT code (64 atoms): 82 s on 16 vCPUs (Intel Xeon).", "rev-vdW-DF2 single point on a slab in our DFT code, with a search for lower electronic states, 3 runs (64 to 77 atoms): 138 to 302 s each on 16 vCPUs (Intel Xeon).", "r²SCAN+rVV10 single point on a slab in our DFT code, with a search for lower electronic states, 2 runs (64 to 77 atoms): 241 to 744 s each on 16 vCPUs (AMD EPYC, Intel Xeon).", "optB88-vdW single point on a slab in our DFT code, with a search for lower electronic states, 2 runs (64 to 77 atoms): 170 to 277 s each on 16 vCPUs (AMD EPYC, Intel Xeon).", "RPBE single point on a slab in our DFT code, with a search for lower electronic states, 2 runs (64 to 77 atoms): 124 to 251 s each on 16 vCPUs (AMD EPYC, Intel Xeon).", "searches for saddles and their ends with a learned potential, and not DFT (77 atoms): 11 s on one shared H100.", "rev-vdW-DF2 force constants of an adsorbate by finite differences in our DFT code, 3 runs (77 atoms): 597 to 1,058 s each on 16 vCPUs (AMD EPYC, Intel Xeon)."]}